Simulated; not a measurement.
{"formula": "LiPuHfS4", "space_group": "Imma", "property": "magnetic ground state among collinear orders", "method": {"name": "r²SCAN", "program": "dft", "known_error": "On compounds of Ce, Yb and the actinides in our tests, it told rightly whether a magnet has a net moment or is an antiferromagnet in 29 of 41, and gave moments to 30 of 43 that have no magnetic order."}, "notes": ["The moments are spins alone, and a site's is that within a sphere whose radius is about 0.4 of its atom's shortest bond.", "A label such as S2 counts that element's sites, in the structure's order.", "The values with spin–orbit coupling rest on a further run, with no atom moved and the spins started along c. All the others leave it out. A small change in an actinide's spin doesn't show that the coupling matters little.", "A partly filled 5f shell has several states in r²SCAN, and a calculation can end in one that is up to 0.1 eV per atom above the lowest, with another gap and another ranking of the magnetic orders.", "The moments on plutonium are the spins alone, without the orbital moment, which opposes the spin and is usually as large or larger. The real moments on plutonium, and their order, may be quite different, or they may vanish. With five 5f electrons plutonium's real moment is about 1 μB at most, and with six it is zero, so a larger spin here doesn't mean a larger real moment.", "r²SCAN puts the filled 5f levels of plutonium too high and the empty ones too low, so the real gap may be much wider than r²SCAN's.", "With spin–orbit coupling a gap in r²SCAN is usually too narrow, so it needn't be nearer the real one than the gap without."], "caution": "Some of these results are doubtful; see the notes after them.", "structure": {"cell": {"a": 7.473, "b": 8.096, "c": 11.077}, "sites": [["Li", "4e", 0, 0.25, 0.6219], ["Pu", "4a", 0, 0, 0], ["Hf", "4c", 0.25, 0.25, 0.25], ["S", "8h", 0, 0.031, 0.2511], ["S", "8i", 0.2489, 0.25, 0.0211]], "relaxed_in": "r²SCAN", "starting_structure": "a calculated one from the Alexandria database"}, "values": {"magnetic_order": "ferromagnetic", "kind_of_order_is_decided_in_this_method": false, "net_moment_μB_per_formula_unit": 5.0, "magnetisation_T": 0.35, "site_moments_μB": {"Pu": 4.68, "Hf": 0.03, "S2": -0.05}, "with_spin_orbit": {"sizes_of_spin_moments_μB": {"Pu": 4.49}, "net_spin_moment_μB_per_formula_unit": 4.85}, "without_it_on_the_same_k_points": {"sizes_of_spin_moments_μB": {"Pu": 4.68}, "net_spin_moment_μB_per_formula_unit": 5.0}, "list_of_orders": [{"order": "parallel spins", "energy_meV_per_magnetic_atom": 0}, {"order": "spins opposed in none of the Pu–Pu pairs at 4.05 Å, half at 6.68 Å and all at 7.47 Å", "energy_meV_per_magnetic_atom": 0.9}, {"order": "spins opposed in none of the Pu–Pu pairs at 4.05 Å, all at 6.68 Å and none at 7.47 Å", "energy_meV_per_magnetic_atom": 2.4}, {"order": "spins opposed in half of the Pu–Pu pairs at 4.05 Å, none at 6.68 Å and none at 7.47 Å", "energy_meV_per_magnetic_atom": 6.5}, {"order": "spins opposed in all of the Pu–Pu pairs at 4.05 Å, half at 6.68 Å and all at 7.47 Å", "energy_meV_per_magnetic_atom": 11.6}]}, "ground_state": {"method": "r²SCAN", "program": "dft", "energy_above_hull_meV_per_atom": 29}, "notes_on_the_results": {"notes": ["By their coarse meshes of k-points, the list's energies can be several meV off.", "The magnetic order is undecided, since the lowest states are too close to rank with confidence. One of them has opposed spins and no net moment, and the values are for another.", "This is the lowest state found from nine collinear starts. The list's distances and energies, per Pu, are from rougher runs with fewer k-points, on the structure relaxed from parallel spins. With the full k-points, and relaxed only where that promised a gain, the best other state lies 1.0 meV per Pu higher. The gap depends on the order: in r²SCAN and on the same k-points, another state, with opposed spins and no net moment, has a gap that is 0.16 eV wider. The list leaves out further states, from +7.1 up."]}}